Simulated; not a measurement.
{"formula": "MgBeTe2", "space_group": "I-42d", "property": "surface energy and band edges", "of": {"face": "(1 0 1)", "termination": "half a plane of Te, with Be at 0.68 Å beneath it as cut"}, "method": {"name": "r²SCAN+rVV10 on a slab, with HSE06 for the band edges that are marked so", "program": "dft", "known_error": "In our tests on ten faces, ionisation energies were on average 0.4 eV off in HSE06 and 0.8 in r²SCAN, and up to 1.1 and 1.7 too low (MgO), and seven faces' affinities 0.3 and 0.4 eV off on average, and up to 0.9 and 1.2; the surface energy is untested."}, "notes": ["The band edges are the crystal's own, and leave out the face's states in the gap.", "The cut leaves half of one plane on each side, and a face that ends in a whole plane can have very different values.", "The cut breaks 7.4 Be–Te (2.46 Å) and 2.5 Mg–Te (2.78 Å) bonds per nm², for the two new faces together.", "The slab is bare and stoichiometric. A learned potential (PET-OMat) chose its cut and starting positions, from which r²SCAN+rVV10 relaxed it, with its middle held. A reconstruction may have been missed.", "The remaining notes are on the crystal's structure and ground state.", "The gap in r²SCAN+rVV10 is typically 20 to 30% too narrow, by our tests.", "With spin–orbit coupling a gap in r²SCAN+rVV10 is usually too narrow, so it needn't be nearer the real one than the gap without."], "caution": "Some of these results are doubtful; see the notes after them.", "values": {"surface_energy_J_per_m2": 0.78, "ionisation_energy_eV": 6.43, "electron_affinity_eV": 3.96, "ionisation_energy_hse06_eV": 6.66, "electron_affinity_hse06_eV": 3.8, "gap_at_face_eV": 1.37, "filled_surface_states_above_valence_top_eV": 1.1, "tensile_surface_stress_averaged_over_directions_N_per_m": 0.1, "outer_atoms_move_out_from_slab_middle_A": {"Te": 0.19}}, "structure": {"cell": {"a": 6.129, "c": 11.684}, "sites": [["Mg", "4a", 0, 0, 0], ["Be", "4b", 0, 0, 0.5], ["Te", "8d", 0.294, 0.25, 0.125]], "relaxed_in": "r²SCAN+rVV10", "starting_structure": "a calculated one, made by putting other elements into a structure from the Materials Project or the Crystallography Open Database and relaxing it with the learned potential PET-OMat", "slab": {"atoms": 64, "thickness_A": 21.7, "surface_cell": {"a": 6.13, "b": 13.19, "gamma": 90.0}}}, "ground_state": {"method": "r²SCAN+rVV10", "program": "dft", "energy_above_hull_meV_per_atom": 38, "magnetic_order": "none"}, "notes_on_the_results": {"notes": ["Relaxing moves Be atoms by up to 1.2 Å, so the values are of a face that has rearranged, and may no longer end as it was cut.", "The values leave out spin–orbit coupling, which takes the crystal's gap from 2.47 to 2.21 eV, and can move both band edges.", "Another cut of this face gives 0.69 J/m², as the mean of its two sides.", "Another cut of this face gives 0.72 J/m², as the mean of its two sides."]}, "run_times": {"this_property": ["The learned potential PET-OMat, first guess at the structure, which DFT may not use (8 atoms): 8 s on 4 vCPUs (Intel Xeon).", "The learned potential PET-OMat, screening and relaxations of candidate slabs, 3 runs (at most 128 atoms): from 31 s (1 face) to 4.5 min (13 faces) on 16 vCPUs, summing to 6.2 min.", "r²SCAN+rVV10 relaxation in a fixed cell, 2 runs (cell with vacuum): 48 s (24 atoms, 9 k-points, 5 steps) and 51 s (40 atoms, 3 k-points, 4 steps) on 4 vCPUs.", "r²SCAN+rVV10 single point, 3 runs: from 8 s (8 atoms, 54 k-points) to 68 s (24 atoms, 9 k-points, cell with vacuum) on 4 vCPUs, summing to 95 s.", "r²SCAN+rVV10 single point (40 atoms, 8 k-points, cell with vacuum): 32 s on 16 vCPUs (AMD EPYC).", "r²SCAN+rVV10 relaxation in a fixed cell, 8 runs (cell with vacuum): from 28 s (40 atoms, 9 k-points, 5 steps) to 2.5 min (64 atoms, 6 k-points, 7 steps) on 16 vCPUs, summing to 10 min.", "r²SCAN+rVV10 single point, 14 runs: from 10 s (48 atoms, 2 k-points, cell with vacuum) to 5.8 min (64 atoms, 45 k-points, cell with vacuum) on 16 vCPUs, summing to 16 min.", "r²SCAN+rVV10 single point, 5 runs: from 19 s (16 atoms, 30 k-points) to 62 s (48 atoms, 2 k-points, cell with vacuum) on 4 vCPUs (Intel Xeon), summing to 3.0 min.", "r²SCAN+rVV10 single point with band energies, 5 runs (cell with vacuum): from 2.2 min (40 atoms, 9 k-points, bands at 20 k-points) to 4.4 min (64 atoms, 8 k-points, bands at 14 k-points) on 16 vCPUs (Intel Xeon), summing to 15 min.", "r²SCAN+rVV10 single point with band energies, 2 runs (8 atoms, bands at 1 k-point): 10 s (32 k-points) and 12 s (75 k-points) on 4 vCPUs (Intel Xeon).", "HSE06 single point with band energies (8 atoms, 75 k-points, bands at 2 k-points): 27 s on 16 vCPUs (Intel Xeon).", "HSE06 single point, 5 runs (cell with vacuum): from 32 s (24 atoms, 4 k-points) to 2.5 min (48 atoms, 4 k-points) on 16 vCPUs, summing to 6.0 min.", "Together these used 15 vCPU-hours.", "These runs were for 5 cuts of its faces together."]}}